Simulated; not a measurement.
{"formula": "ZnAsF5", "space_group": "C2/c", "property": "point defect", "of": {"defect": "Ge on As's site"}, "method": {"name": "r²SCAN supercell at one k-point, searched from several starting structures in PBEsol, corrected for its size, and set against HSE06's band edges", "program": "VASP 6.6.1, with our DFT code for the band edges and the permittivity, and pydefect 0.10.1 for the correction"}, "notes": ["Charges from +1 to −1 were calculated, in a supercell of 70 atoms whose images lie 9.5 Å apart. There, at one mean-value k-point, away from Γ, VASP relaxed nine defect structures with PBEsol, and then, with r²SCAN, the best at each charge that the defect held. A relaxation stops, often at its first step in the second functional, once it is predicted to gain under 4 meV more in the first or 8 meV in the second, and that gain is counted. One that runs out of steps may have up to 50 meV left. The size correction (after Kumagai and Oba) uses a static permittivity of 8 to 22 by axis.", "Only the nearest neighbours are listed, so longer bonds may be left out.", "The remaining notes are on the crystal's structure and ground state.", "The gap of a halide in r²SCAN is typically 25 to 35% too narrow, by our tests."], "caution": "Some of these results are doubtful; see the notes after them.", "values": {"stable_charges": null, "transition_levels": null, "formation_energy_with_fermi_level_at_valence_band_top_eV": null, "formation_energy_with_fermi_level_in_mid_gap_eV": null}, "structure": {"cell": {"a": 7.144, "b": 7.391, "c": 7.218, "beta": 102.6}, "sites": [["Zn", "4a", 0, 0, 0], ["As", "4e", 0, 0.441, 0.25], ["F", "4e", 0, 0.9152, 0.25], ["F", "8f", 0.1027, 0.2704, 0.1307], ["F", "8f", 0.2216, 0.4242, 0.4632]], "relaxed_in": "r²SCAN", "starting_structure": "a calculated one from the Alexandria database"}, "ground_state": {"method": "r²SCAN", "program": "our DFT code", "energy_above_hull_meV_per_atom": 96, "magnetic_order": "none"}, "notes_on_the_results": {"notes": ["The band edges are HSE06's, by our DFT code, 6.5 eV apart. Aligned by the mean electrostatic potential, HSE06's valence-band top lies 0.81 eV below r²SCAN's, and its conduction-band bottom 0.47 eV above r²SCAN's, whose gap is 5.25 eV with the supercell's settings. Unless it is said below, a deep level stays put while those edges move, so its depth changes by that edge's shift.", "The defect's levels aren't settled, since at a charge of +1 a run didn't finish or didn't settle.", "The study goes on without counting those runs of the defect, so none of the numbers below is settled. As the Fermi level rises through the gap, the defect's charge goes from +1 to −1. (+1/−1) lies 2.97 eV above the valence-band top and 3.56 eV below the conduction-band bottom. It takes more than one electron at once (negative U), and there the charge 0 lies 0.17 eV higher. A missing state could only deepen the acceptor level.", "At a charge of −1, it has 4 F at 1.90 to 2.19 Å, where As had 4 F at 1.77 to 1.96 Å. At a charge of +1, it has 4 F at 1.72 Å, where As had 4 F at 1.77 to 1.96 Å, and lies 0.6 Å off the site, and 2 F atoms have moved 0.7 Å towards the defect's site.", "Formation energy, not settled: 0.94 eV with the Fermi level in mid-gap (−1.74 eV at the valence-band top and −2.33 eV at the conduction-band bottom), under the conditions of growth that favour the defect most, with chemical potentials, counted from the elements at 0 K, of −1.34 eV for Ge and 0.00 eV for As, in equilibrium with elemental As, solid AsF₃ from the Materials Project, solid ZnF₂ from the Materials Project and solid ZnGeF₆ (structure by analogy). Where the energy is below zero, the defect would form until it had moved the Fermi level. These energies put the crystal 96 meV per atom above its competing phases of other formulas, so it is taken as level with them, which narrows the chemical potentials' range or fixes them.", "At a charge of 0 the defect can capture an electron from the conduction-band bottom, which frees 3.73 eV. Its luminescence isn't settled, since its levels aren't, so these numbers are only for information. The atoms then move, by 4.5 amu^½ Å in mass-weighted distance, and give 2.05 eV to phonons, so the emission peaks at 1.68 eV. Of that relaxation, 0.60 eV is the correction for the cell's size, mostly for the ions' polarisation beyond it. The motion and its forces are only those within the cell. By the forces that set off that motion, the phonons' mean energy is 54 meV, and so the Huang–Rhys factor is 38. That makes the band 0.78 eV wide at half its height in the cold, and 0.88 eV at 300 K. The two states' parabolas cross 0.35 eV up, which is the classical barrier to capture without light. Any error in HSE06's gap passes into these energies. This capture is at the level (0/−1), 2.80 eV above the valence-band top and 3.73 eV below the conduction-band bottom. That isn't among the levels above, since the state at a charge of 0 misses being stable by 0.17 eV where it comes nearest. In that state, with one unpaired electron and 50% of the atoms' spin on one Ge, it has 4 F at 1.80 to 1.89 Å, where As had 4 F at 1.77 to 1.96 Å.", "At a charge of +1 at least one starting structure didn't settle, or rearranged the whole cell, and is left out.", "The remaining notes are on the crystal's structure and ground state.", "The crystal's relaxation moved far from the starting structure."], "on_the_method": {"known_error": "Twenty donors' levels were 0.15 eV from measured ones on average, but the seven deeper than 0.1 eV were 0.4 off and the worst 1.4; formation energies were 0.5 eV off for Schottky and Frenkel pairs, nearly all in halides, and a like calculation of neutral oxygen vacancies was 0.8 eV off."}}, "run_times": {"this_property": ["Our DFT code, r²SCAN single point (14 atoms, 50 k-points): 13 s on 4 vCPUs (Intel Xeon).", "Our DFT code, r²SCAN single point (14 atoms, 240 k-points): 5 s on 16 vCPUs (AMD EPYC).", "Our DFT code, HSE06 single point with band energies (14 atoms, 45 k-points, bands at 6 k-points): 44 s on 16 vCPUs (AMD EPYC).", "Our DFT code, r²SCAN single point with band energies (14 atoms, 96 k-points, bands at 4 k-points): 29 s on 4 vCPUs (Intel Xeon).", "Our DFT code, r²SCAN DFPT Γ-point phonons, permittivity and Born charges with their ground state (14 atoms, 50 k-points, further k-points of its own for the field's response): 20 s on 16 vCPUs (AMD EPYC).", "pydefect, finite-size charge corrections, 9 runs: 2 to 3 s each on 4 vCPUs (AMD EPYC), summing to 19 s.", "Its runs, timed or not, include those on the perfect crystal, and any on an element, but not those behind its hull of competing phases."]}}